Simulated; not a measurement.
{"formula": "PdPt3Cu2", "space_group": "P-3m1", "property": "surface energy and work function", "of": {"face": "(1 0 -1 1)", "termination": "half a plane of Pt, with PdCu2 at 1.16 Å beneath it as cut"}, "method": {"name": "r²SCAN on a slab", "program": "dft", "known_error": "In our r²SCAN tests on four faces of Fe and Ni, work functions were 0.25 to 1.0 eV too low, and Fe's mean surface energy matched measurement; other magnets' are untested."}, "notes": ["The slab was started in the crystal's magnetic order, and no other was tried at the face.", "The surface stress is rough: in our test on one face of a metal, it went from 0.8 to 1.9 N/m with the mesh and the thickness.", "The moments are sizes, for each element's outermost atoms, however deep those lie. Each is within a sphere whose radius is about 0.4 of its atom's shortest bond, so a change in that bond at the face changes the value by that alone.", "The cut leaves half of one plane on each side, and a face that ends in a whole plane can have very different values.", "The slab is bare and stoichiometric. A learned potential (PET-OMat) chose its cut and starting positions, from which r²SCAN relaxed it. A reconstruction may have been missed, and no other thickness was tried.", "The values leave out spin–orbit coupling."], "caution": "The crystal's structure or ground state is in some doubt; see the notes after the results.", "structure": {"cell": {"a": 2.727, "c": 13.155}, "sites": [["Pd", "1a", 0, 0, 0], ["Pt", "1b", 0, 0, 0.5], ["Pt", "2d", "1/3", "2/3", 0.1785], ["Cu", "2d", "1/3", "2/3", 0.6614]], "relaxed_in": "r²SCAN", "starting_structure": "a calculated one from the Open Quantum Materials Database", "slab": {"atoms": 60, "thickness_A": 11.6, "surface_cell": {"a": 2.73, "b": 26.73, "gamma": 90.0}}}, "values": {"surface_energy_J_per_m2": 2.02, "work_function_eV": 5.16, "tensile_surface_stress_averaged_over_directions_N_per_m": 1.5, "outer_atoms_move_out_from_slab_middle_A": {"Pt": -0.23}, "moment_within_spheres_of_topmost_atoms_μB": {"Pd": 0.12}, "their_moment_within_spheres_in_the_crystal_μB": {"Pd": 0.34}}, "ground_state": {"method": "r²SCAN", "program": "dft", "energy_above_hull_meV_per_atom": 7, "magnetic_order": "ferromagnetic", "kind_of_order_is_decided_in_this_method": false}, "notes_on_the_results": {"notes": ["The cut breaks 16.5 Pt–Cu (2.63 to 2.64 Å), 16.5 Pt–Pt (2.73 Å), 11.0 Cu–Cu (2.73 Å), 8.2 Pd–Pt (2.83 Å) and 5.5 Pd–Pd (2.73 Å) bonds per nm², for the two new faces together.", "Another cut of this face gives 2.04 J/m², as the mean of its two sides.", "The remaining notes are on the crystal's structure and ground state.", "The magnetic order is undecided, since the lowest states are too close to rank with confidence. DFT often gives a metal weak moments that the real one lacks, so this one's may not be real."]}, "run_times": {"this_property": ["The learned potential PET-OMat, first guess at the structure, which DFT may not use (6 atoms): 7 s on 4 vCPUs (AMD EPYC).", "The learned potential PET-OMat, screening and relaxations of candidate slabs, 3 runs (at most 96 atoms): from 33 s (1 face) to 3.0 min (14 faces) on 16 vCPUs, summing to 4.2 min.", "r²SCAN relaxation in a fixed cell, 7 runs (spin-polarised, cell with vacuum): from 10 s (6 atoms, 196 k-points, 3 steps) to 6.9 min (60 atoms, 28 k-points, 4 steps) on 16 vCPUs, summing to 18 min.", "r²SCAN single point, 3 runs (6 atoms): from 16 s (2,000 k-points) to 52 s (400 k-points, spin-polarised, cell with vacuum) on 4 vCPUs, summing to 98 s.", "r²SCAN single point, 8 runs (spin-polarised): from 19 s (6 atoms, 2,000 k-points) to 8.9 min (60 atoms, 60 k-points, cell with vacuum) on 16 vCPUs, summing to 25 min.", "Together these used 13 vCPU-hours.", "These runs were for 5 cuts of its faces together."]}}